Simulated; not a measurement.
{"series": "recombinative desorption, as the reaction changes (crystal: Si; face: (001)-2×1; cover of the other sites: none; site: neighbouring atoms of two dimers in one row; a guest atom: with one P atom as the first atom's partner in its dimer)", "what_changes": "the reaction", "about": "These values are gathered from the members' own records, and the series may have further members that aren't given here. A pair of members is compared in the methods that have both. The methods disagree on it if two put it in opposite orders, each by more than any stated margin, and it's otherwise too close to tell if one is within that margin. Signs are counted likewise. A percentage is null where the mean size is within the margin. Agreement between methods doesn't show that they're right.", "quantities": [{"quantity": "the reaction energy, in eV", "methods_and_checks": ["Plane-wave PAW DFT on slabs in the DFT code, with no zero-point terms. A learned potential proposed the structures, r²SCAN+rVV10 converged them, and any other method is a single point on those. This sort of step missed our check against measurements. Against 6 measured barriers to the desorption of H₂ from Si, Ge and diamond, and of HCl and HBr from Ge, with zero-point terms added and the lowest of our mechanisms for each, r²SCAN+rVV10 was off by 0.33 eV on average (15% of their mean size), and too high in 4. On the same structures the error was 0.34 eV (15%) in HSE06-D3(BJ), 0.43 eV (19%) in rev-vdW-DF2, 0.49 eV (21%) in RPBE. Of 8 differences over 0.3 eV between those cases, r²SCAN+rVV10 had the right sign in 8, and was off by 0.63 eV (39%) on average. Most of the references rest on desorption peaks with an assumed prefactor, and are uncertain by about 15%. The largest misses, on diamond, are each for one mechanism. RPBE has no dispersion term, so can put a state that dispersion binds, as it does a large adsorbed molecule, far too high. The methods' agreement is therefore also counted without it."], "members": [{"member": "Cl* + H* → HCl(g), at neighbouring atoms of two dimers in one row (Si–Cl and Si–H)", "r²SCAN+rVV10": 3.01, "HSE06-D3(BJ)": 2.95, "rev-vdW-DF2": 2.74, "RPBE": 2.43}, {"member": "H* + H* → H₂(g), at neighbouring atoms of two dimers in one row (Si–H and Si–H)", "note": "Its own record lists a doubt. In one of its states a bare dimer is flat, and the methods disagree on what that costs.", "r²SCAN+rVV10": 2.12, "HSE06-D3(BJ)": 2.09, "rev-vdW-DF2": 1.85, "RPBE": 1.73}], "agreement": {"margin": 0.03, "all methods but RPBE": {"on_each_member's_sign": {"agree": 2, "disagree": 0}, "on_each_pair's_order": {"agree": 1, "disagree": 0}}, "all methods": {"on_each_member's_sign": {"agree": 2, "disagree": 0}, "on_each_pair's_order": {"agree": 1, "disagree": 0}}, "HSE06-D3(BJ) against r²SCAN+rVV10": {"on_each_member's_sign": {"agree": 2, "disagree": 0}, "on_each_pair's_order": {"agree": 1, "disagree": 0}, "mean_difference": -0.045, "mean_absolute_difference_as_percent_of_the_mean_size": 1.8, "mean_absolute_difference_in_changes_between_members_as_percent_of_their_mean_size": 3.4}, "rev-vdW-DF2 against r²SCAN+rVV10": {"on_each_member's_sign": {"agree": 2, "disagree": 0}, "on_each_pair's_order": {"agree": 1, "disagree": 0}, "mean_difference": -0.27, "mean_absolute_difference_as_percent_of_the_mean_size": 10.5, "mean_absolute_difference_in_changes_between_members_as_percent_of_their_mean_size": 0.0}, "RPBE against r²SCAN+rVV10": {"on_each_member's_sign": {"agree": 2, "disagree": 0}, "on_each_pair's_order": {"agree": 1, "disagree": 0}, "mean_difference": -0.485, "mean_absolute_difference_as_percent_of_the_mean_size": 18.9, "mean_absolute_difference_in_changes_between_members_as_percent_of_their_mean_size": 21.3}}}]}